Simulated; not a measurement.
{"formula": "SrNi3P3", "space_group": "Pm-3n", "property": "electric field gradients and quadrupole couplings", "method": {"name": "r²SCAN", "program": "our DFT code", "known_error": "In our tests on 74 crystals, 83 quadrupole couplings of various elements lay typically 10% from the measured ones, and within 25% four times in five, though small ones can be far off."}, "notes": ["The gradients are for atoms at rest. Vzz is the tensor's principal value of largest size. A coupling is the size of eQVzz/h, for the isotope's tabulated quadrupole moment Q (Stone, IAEA, INDC(NDS)-0833, 2021).", "The gradient at Ni is less sure than the known error says. In our repeats of gradients over 0.3 × 10²¹ V/m² that passed our other checks, our DFT code's and VASP's sizes differed by over a quarter at 17 of 48 sites of Ni and 12 of 44 of Ir, against 4% of all others."], "caution": "Some of these results are doubtful; see the notes after them.", "values": {"sites": {"Sr": {"Vzz_1e21_V_per_m2": 0.0}, "Ni": {"Vzz_1e21_V_per_m2": 2.14, "asymmetry": 0.0, "Vzz_axis": "along ⟨100⟩", "isotope": "61Ni", "quadrupole_coupling_size_MHz": 8.4, "highest_NQR_line_MHz": 4.2}, "P": {"Vzz_1e21_V_per_m2": 1.6, "asymmetry": 0.0}}}, "structure": {"cell": {"a": 6.171}, "sites": [["Sr", "2a", 0, 0, 0], ["Ni", "6c", 0.25, 0, 0.5], ["P", "6d", 0.25, 0.5, 0]], "relaxed_in": "r²SCAN", "starting_structure": "a calculated one from the Alexandria database"}, "ground_state": {"method": "r²SCAN", "program": "our DFT code", "energy_above_hull_meV_per_atom": 97, "magnetic_order": "none"}, "notes_on_the_results": {"notes": ["Among the atoms of Ni, Vzz lies along 3 different directions.", "By Löwdin's projections, Ni's d orbitals hold 8.82 electrons, and dxy + dx²−y² − (dxz + dyz)/2 − dz² is +0.10, with z along the axis of Vzz. These counts move charge from anions to cations, so they compare only between sites with like neighbours, and to about 0.03 electron. A positive imbalance makes Vzz more positive, but uneven p orbitals, which aren't counted, often outweigh it.", "At P, a coarser mesh of k-points may change the gradient by up to a quarter, or by 0.04 × 10²¹ V/m² where it is small."]}, "run_times": {"this_property": ["Our DFT code, r²SCAN single point with electric field gradients, 2 runs (14 atoms): 15 s (500 k-points) and 23 s (864 k-points) on 4 vCPUs (Intel Xeon).", "Our DFT code, r²SCAN single point (14 atoms, 500 k-points): 46 s on 4 vCPUs (Intel Xeon).", "Together these used 5.6 vCPU-minutes."]}}